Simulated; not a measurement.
{"formula": "BaMo(BO3)2", "space_group": "P-1", "property": "refractive index and optical absorption", "method": {"name": "r²SCAN+U by independent particles, moved to HSE06's gap, without excitons, local fields, phonons or spin–orbit coupling", "program": "our DFT code", "known_error": "We have no test on magnets, and in our tests on 54 other crystals with direct gaps over 1.2 eV, it missed the refractive index measured below the gap by 3% on average."}, "notes": ["In a magnet one shift for all transitions is crude, and those within an ion's own shell, which colour many such crystals, are missing.", "The onsets share the error of HSE06's gap. In our one test on a magnet of a 4d or 5d metal HSE06's gap was about 2 eV wider than the measured one, and in 44 magnetic insulators of 3d metals it missed by 0.7 eV on average.", "The remaining notes are on the crystal's structure and ground state.", "The gap in r²SCAN+U may be too narrow, but a U on Mo or W can also open a gap in a crystal that is really a metal.", "r²SCAN+U can choose the wrong magnetic order, or give one to a crystal that really has none.", "With a U, an order of the d orbitals can distort a crystal far more than it really does."], "caution": "Some of these results are doubtful; see the notes after them.", "structure": {"cell": {"a": 5.026, "b": 5.113, "c": 6.322, "alpha": 91.62, "beta": 111.6, "gamma": 119.34}, "sites": [["Ba", "1a", 0, 0, 0], ["Mo", "1g", 0, 0.5, 0.5], ["B", "2i", 0.462, 0.2264, 0.6999], ["O", "2i", 0.2284, 0.5505, 0.2912], ["O", "2i", 0.2457, 0.3155, 0.7012], ["O", "2i", 0.3977, 0.9395, 0.7209]], "relaxed_in": "r²SCAN+U (U = 2.7 eV on Mo)", "starting_structure": "a calculated one from the Alexandria database"}, "values": {"refractive_index_at_long_wavelengths": 1.91, "electronic_permittivity": 3.64, "refractive_index_at_589_nm": 1.97, "refractive_index_at_589_nm_by_polarisation": {"at 50° from c": 1.84, "at 28° from b": 1.98, "at 15° from a": 2.08}, "birefringence_at_long_wavelengths": 0.189, "birefringence_at_589_nm": 0.236, "abbe_number": null, "onset_of_direct_absorption_at_1_per_μm_eV": 3.3, "onset_above_band_gap_eV": 1.41, "onset_of_direct_absorption_at_10_per_μm_eV": 4.23, "direct_absorption_at_589_nm_per_μm": 0.35, "efficiency_of_an_ideal_solar_cell_0.5_μm_thick_by_direct_absorption_percent": 6.2}, "ground_state": {"method": "r²SCAN+U", "program": "our DFT code", "energy_above_hull_meV_per_atom": 29, "magnetic_order": "antiferromagnetic"}, "repeats": [{"of": "an absorption spectrum", "report": ["Where the record gives no value, any figure that this repeat has for it isn't a value either.", "Optical spectrum by independent particles, in VASP with r²SCAN+U, on the structure that r²SCAN+U relaxed in our DFT code, without excitons, local fields, phonons or spin–orbit coupling. It takes from our DFT code what the highest bands add to ε₁. VASP's own direct gap at our DFT code's k-point is 1.58 eV, against 1.63 in our DFT code. VASP's spectrum is moved to the first run's gaps in HSE06, which weren't repeated here.", "It gives: Kane energy of the transition across the least direct gap, 0.00 eV; photon energy at which absorption reaches 1 per μm, 3.57 eV; height of the onset of absorption above the band gap, 1.68 eV; refractive index at 589 nm, 1.96; birefringence at 589 nm, 0.219; electronic permittivity by independent particles, 3.60; long-wave birefringence by independent particles, 0.176; limiting solar efficiency of a film 500 nm thick, 5.9%.", "What follows moves so much on a coarser k-mesh that VASP's result doesn't count as converged, and so it is set aside: absorption coefficient at 589 nm, 0.26 per μm (0.31 per μm on the coarser).", "A run of VASP's spectrum on a denser k-mesh didn't finish."]}], "notes_on_the_results": {"notes": ["Every transition is moved up by 0.32 eV, which makes the least direct gap 1.95 eV, as in HSE06. The band gap in HSE06 is 1.90 eV, and without phonons nothing is absorbed between the two.", "The transition across r²SCAN+U's least direct gap is forbidden or nearly so: its Kane energy 2|p|²/m is under 0.01 eV. No transition at that point up to 3.0 eV higher has a mean Kane energy of 1 eV.", "Direct absorption that is under 1 per μm, but can still matter in a thick piece, begins at the least direct gap of 1.95 eV.", "Some polarisation reaches 1 per μm at 2.29 eV, but from 2.53 to 3.27 eV none does, and only at 4.11 eV do they all. The first polarisation lies at 10° from a and the last at 61° from b, 86° apart. In between, the strongest absorption falls back to 0.00 per μm, at 2.90 eV.", "Up to 9 eV, the mean ε₂, smoothed by 0.1 eV, has peaks of 1.3 at 4.4 eV, 1.5 at 4.9 eV and 1.8 at 5.8 eV.", "Light of 589 nm lies above the direct gap, so the index there is the real part of a complex one, which we haven't tested and which can change fast with the wavelength. The mean index rises by 0.0113 from 656 to 486 nm, for an Abbe number of 85.4, which doesn't count, since the crystal absorbs at or near those wavelengths.", "Sunlight (AM1.5G) offers 17.0 mA/cm² above the band gap of 1.90 eV, of which a film 500 nm thick on a mirror, with no reflection at its front, absorbs 4.3 by direct transitions. With only the radiative loss of a perfect absorber with that gap, a film's efficiency would be 6.2%.", "A weaker band lies below the main absorption, and the onset at 1 per μm may be either's.", "HSE06 can hold up moments and open a false gap in a compound of a 4d or 5d metal that is really a metal, as many ruthenates and molybdates are.", "The remaining notes are on the crystal's structure and ground state.", "The crystal's relaxation began in space group R-3 with 10 atoms in the primitive cell, and didn't keep that symmetry."]}, "run_times": {"this_property": ["Our DFT code, HSE06 single point with band energies, 2 runs (20 atoms, 30 k-points, bands at 8 k-points, spin-polarised): 39 to 41 s each on 16 vCPUs (AMD EPYC).", "Our DFT code, PBEsol+U single point, 2 runs (20 atoms, 18 k-points, spin-polarised): 9 to 10 s each on 4 vCPUs (AMD EPYC).", "Our DFT code, PBEsol+U search for the lowest filling of the orbitals (20 atoms, 18 k-points, spin-polarised, light settings): 47 s on 4 vCPUs (AMD EPYC).", "Our DFT code, r²SCAN+U single point with independent-particle optics (20 atoms, 144 k-points, 72-point k-mesh for the optics, 143 bands, k·p interpolation between the k-points, spin-polarised): 59 s on 16 vCPUs (AMD EPYC).", "Our DFT code, r²SCAN+U single point with independent-particle optics (20 atoms, 144 k-points, 1 k-point for the optics, 49 empty bands, spin-polarised): 58 s on 16 vCPUs (AMD EPYC).", "Together these used 57 vCPU-minutes."]}}